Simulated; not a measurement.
{"formula": "C14H22CoN4O10", "space_group": "P-1", "property": "magnetic ordering temperature, exchange couplings and magnons", "method": {"name": "r²SCAN+rVV10 fit to collinear orders' energies, with a classical Monte Carlo", "program": "The DFT code and UppASD 6.0.2", "known_error": "On insulators in our tests, it came within a quarter of the measured ordering temperature for 8 of 17, and was mostly too high."}, "notes": ["These values belong to the calculated collinear order, which may well not be the real one, and another order would have others.", "The couplings are from the energies of collinear orders, with the relaxed crystal held. 14 runs were made, in cells of up to 102 atoms. The k-meshes have 12 points.", "The model leaves out anisotropy, which can hold a collinear order against a small gain.", "The Curie–Weiss temperature is much rougher than an ordering temperature, and can have the wrong sign where couplings compete.", "A coupling's neighbours are the number of such pairs that an atom of its first site has, on average.", "With the same couplings, quantum spins S would have mean-field and Curie–Weiss temperatures (S + 1)/S times as large as these classical ones.", "The remaining notes are on the crystal's structure and ground state.", "Without a U, the gap in r²SCAN+rVV10 of a compound with moments on an open d shell can be several times too narrow.", "r²SCAN+rVV10 can choose the wrong magnetic order, or give one to a crystal that really has none."], "caution": "Some of these results are doubtful; see the notes after them.", "structure": {"cell": {"a": 7.536, "b": 8.109, "c": 8.796, "alpha": 96.84, "beta": 114.31, "gamma": 108.85}, "sites": [["N", "2i", 0.1401, 0.0103, 0.2671], ["N", "2i", 0.3236, 0.5955, 0.8999], ["H", "2i", 0.0369, 0.7357, 0.7221], ["H", "2i", 0.1508, 0.7634, 0.1987], ["H", "2i", 0.1899, 0.4077, 0.4753], ["H", "2i", 0.2009, 0.3455, 0.0111], ["H", "2i", 0.2245, 0.5261, 0.2464], ["H", "2i", 0.2846, 0.7309, 0.4991], ["H", "2i", 0.303, 0.8911, 0.0062], ["H", "2i", 0.2962, 0.2539, 0.6708], ["H", "2i", 0.3552, 0.9827, 0.7403], ["H", "2i", 0.4047, 0.1074, 0.0693], ["H", "2i", 0.4124, 0.4279, 0.3177], ["Co", "1a", 0, 0, 0], ["C", "2i", 0.1358, 0.3072, 0.3536], ["C", "2i", 0.1818, 0.8676, 0.307], ["C", "2i", 0.1821, 0.1475, 0.3974], ["C", "2i", 0.2417, 0.3982, 0.2539], ["C", "2i", 0.2577, 0.8506, 0.4741], ["C", "2i", 0.2648, 0.1419, 0.5693], ["C", "2i", 0.2994, 0.9907, 0.6079], ["O", "2i", 0.1414, 0.2817, 0.0799], ["O", "2i", 0.2745, 0.9992, 0.9877], ["O", "2i", 0.2735, 0.4276, 0.8709], ["O", "2i", 0.3138, 0.6808, 0.0227], ["O", "2i", 0.3821, 0.6766, 0.8049]], "relaxed_in": "r²SCAN+rVV10", "starting_structure": "a measured one from the Crystallography Open Database"}, "values": {"curie_temperature_K": null, "mean_field_temperature_K": null, "curie_weiss_temperature_K": -1.3, "model_keeps_the_order": false, "magnon_bandwidth_meV": null, "mean_spins_with_what_they_induce_μB": {"Co": 3.0}, "chief_couplings": [{"pair": "Co–Co", "distance_Å": 7.54, "neighbours": 2, "J_meV": -0.14}, {"pair": "Co–Co", "distance_Å": 8.11, "neighbours": 2, "J_meV": -0.01}, {"pair": "Co–Co", "distance_Å": 8.8, "neighbours": 2, "J_meV": -0.01}, {"pair": "Co–Co", "distance_Å": 8.92, "neighbours": 2, "J_meV": -0.01}]}, "ground_state": {"method": "r²SCAN+rVV10", "program": "dft", "energy_above_hull_meV_per_atom": 321, "magnetic_order": "ferromagnetic", "kind_of_order_is_decided_in_this_method": false}, "notes_on_the_results": {"notes": ["They are fitted to E = −Σ J e·e over pairs of unit vectors, so a positive J favours parallel spins. There are 5 couplings, out to 9.1 Å, which take in those of longer bonds. Of the couplings, 1 is too small to tell from none, and taken as none. The fit misses the energies by 0.00 meV per spin, where those energies span 0.32 meV per spin. One of the orders lies 0.32 meV per spin below the calculated order.", "All of one atom's couplings add up to: Co −0.34 meV.", "Cooled in UppASD, the model ends in another collinear order, 0.32 meV per spin below this order. In that state the Co–Co pairs at 7.54 Å that are parallel in this order have a mean cosine of −1.00, and the Co–Co pairs at 8.80 Å that are parallel in this order have a mean cosine of −1.00.", "In a classical Monte Carlo (UppASD) the cooled state orders at 0.33 K, against 1.1 K in mean field. Since that state isn't the collinear order that was calculated, neither of its temperatures is given as a value. In one direction the order has next to no stiffness, so the Monte Carlo's figure depends much on the shape of the sample that was simulated, and isn't given as a value.", "The remaining notes are on the crystal's structure and ground state.", "Its volume ends 5% smaller than in the measured structure from which it began. The calculation leaves out thermal and zero-point expansion.", "The magnetic order is undecided, since the lowest states are too close to rank with confidence. The spins lie 7.5 Å or more apart and hardly couple, so they would be paramagnetic at all but the lowest temperatures."]}, "run_times": {"this_property": ["r²SCAN+rVV10 single point, 14 runs (102 atoms, 12 k-points, spin-polarised): 16 to 36 s each on 16 vCPUs, summing to 5.9 min.", "UppASD, classical Heisenberg Monte Carlo temperature scan with the model's ground state (1 spin and 4 couplings per cell, supercells of some thousands of spins): 45 s on 16 vCPUs (AMD EPYC).", "Together these used 1.8 vCPU-hours."]}}